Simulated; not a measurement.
{"formula": "BiOBr", "space_group": "P4/nmm", "property": "the optical frequencies, with the atoms that move in each", "method": {"name": "lattice dynamics at Γ, starting from the crystal as relaxed in optB86b-vdW", "program": "VASP 6.6.1", "run_in": "optB86b-vdW", "as_run": ["VASP calculated the vibrations at Γ from displacements in optB86b-vdW, for the relaxed crystal."], "in_general": "The harmonic frequencies at the zone centre of the primitive cell are calculated in the ground state's own method and magnetic order, for a metal or an insulator. They leave out the longitudinal shift, anharmonicity and the rest of the zone, so they can't show that a crystal is stable. Against 15 or more crystals' measurements, r²SCAN's and HSE06's highest frequency was typically 2 or 3% off, more if soft. Our DFT code gives the force constants, or VASP the forces on displaced atoms, from which our own scripts take them. The scripts impose the crystal's symmetry and the acoustic sum rule, and find the modes."}, "notes": ["VASP calculated the vibrations at Γ from displacements in optB86b-vdW, for the relaxed crystal."], "structure": {"origin_choice": 2, "cell": {"a": 3.94, "c": 8.178}, "sites": [["Bi", "2c", 0.25, 0.25, 0.154], ["O", "2a", 0.75, 0.25, 0], ["Br", "2c", 0.25, 0.25, 0.6562]], "relaxed_in": "optB86b-vdW", "starting_structure": "a measured one from the Crystallography Open Database"}, "values": {"lowest_optical_vibration_at_Γ_in_cm⁻¹": 64, "highest_vibration_at_Γ_without_the_longitudinal_shift_in_cm⁻¹": 451}, "notes_on_the_results": {"notes": ["Optical vibrations at Γ in cm⁻¹, each with the element that has the largest share of its kinetic energy: 64 (×2, 71% Br), 67 (×2, 100% Bi), 89 (×2, 100% Br), 101 (73% Br), 110 (82% Br), 159 (82% Bi), 270 (×2, 94% O), 373 (100% O), 423 (×2, 100% O), 451 (95% O). In a polar crystal these are the transverse frequencies.", "Each element's frequency in cm⁻¹, if one of its atoms moved in every primitive cell, all in step, with the other atoms held, as a root mean square over sites and directions: Bi 92, O 371 and Br 91. That leaves out the forces between an atom and its own copies, the nearest 3.9 Å away, so an atom that moved alone could be far faster. The root mean square of all the frequencies at Γ, with the three acoustic ones as zero, is 227 cm⁻¹."]}, "run_times": {"this_calculation": ["VASP, optB86b-vdW forces in one displaced cell for Γ phonons, 8 runs (6 atoms, 128 k-points): 41 to 81 s each on 16 vCPUs, summing to 7.5 min."]}}